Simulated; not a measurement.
{"formula": "BiMoO4F", "space_group": "C2/m", "property": "surface energy and band edges", "of": {"face": "(1 1 -1)", "termination": "O, with Mo at 1.74 Å, O at 1.85 Å and 2 O at 2.50 Å beneath it as cut"}, "method": {"name": "r²SCAN on a slab, with HSE06 for the band edges that are marked so", "program": "dft", "known_error": "In our tests on ten faces, ionisation energies were on average 0.4 eV off in HSE06 and 0.8 in r²SCAN, and up to 1.1 and 1.7 too low (MgO), and seven faces' affinities 0.3 and 0.4 eV off on average, and up to 0.9 and 1.2; the surface energy is untested."}, "notes": ["The cut isn't flat, but goes round some atoms.", "The cut breaks 4.0 Bi–O (2.33 Å) bonds per nm², besides 7.9 Bi–O (2.97 Å) contacts, for the two new faces together.", "The slab is bare and stoichiometric. A learned potential (PET-OMat) chose its cut and starting positions, from which r²SCAN relaxed it, with its middle held. A reconstruction may have been missed.", "The remaining notes are on the crystal's structure and ground state.", "With spin–orbit coupling a gap in r²SCAN is usually too narrow, so it needn't be nearer the real one than the gap without."], "structure": {"cell": {"a": 9.781, "b": 7.446, "c": 7.134, "beta": 107.71}, "sites": [["Bi", "4i", 0.2009, 0, 0.1305], ["Mo", "4i", 0.3493, 0, 0.7112], ["O", "4i", 0.2487, 0, 0.4589], ["O", "4i", 0.4684, 0, 0.2613], ["O", "8j", 0.1935, 0.3111, 0.1646], ["F", "4i", 0.011, 0, 0.8264]], "relaxed_in": "r²SCAN", "starting_structure": "a calculated one from the Alexandria database", "slab": {"atoms": 70, "thickness_A": 24.5, "surface_cell": {"a": 6.15, "b": 8.21, "gamma": 90.6}}}, "values": {"surface_energy_J_per_m2": 0.36, "ionisation_energy_eV": 8.58, "electron_affinity_eV": 4.82, "ionisation_energy_hse06_eV": 9.16, "electron_affinity_hse06_eV": 4.55, "gap_at_face_eV": 3.77, "tensile_surface_stress_averaged_over_directions_N_per_m": 0.1, "outer_atoms_move_out_from_slab_middle_A": {"O": -0.17}}, "ground_state": {"method": "r²SCAN", "program": "dft", "energy_above_hull_meV_per_atom": 14, "magnetic_order": "none"}, "notes_on_the_results": {"notes": ["The values leave out spin–orbit coupling, which takes the crystal's gap from 3.77 to 3.53 eV, and can move both band edges.", "The remaining notes are on the crystal's structure and ground state.", "The crystal lies 14 meV per atom above another structure of this formula, one built by analogy with a form of YMoO₄F, in space group P2_1/c.", "Without spin–orbit coupling, a wide gap in r²SCAN of an oxide of Bi is typically within about 10% of the measured edge of absorption."]}, "run_times": {"this_property": ["The learned potential PET-OMat, first guess at the structure, which DFT may not use (14 atoms): 8 s on 4 vCPUs (AMD EPYC).", "The learned potential PET-OMat, screening and relaxations of candidate slabs, 3 runs (at most 128 atoms): from 93 s (1 face) to 7.1 min (12 faces) on 16 vCPUs (AMD EPYC), summing to 11 min.", "r²SCAN relaxation in a fixed cell, 8 runs (cell with vacuum): from 14 s (28 atoms, 9 k-points, 7 steps) to 45 s (70 atoms, 9 k-points, 7 steps) on 16 vCPUs (AMD EPYC), summing to 3.5 min.", "r²SCAN single point, 7 runs (cell with vacuum): from 12 s (42 atoms, 4 k-points) to 35 s (70 atoms, 12 k-points) on 16 vCPUs (AMD EPYC), summing to 2.5 min.", "r²SCAN single point, 8 runs: from 11 s (14 atoms, 54 k-points) to 37 s (28 atoms, 16 k-points, cell with vacuum) on 4 vCPUs (AMD EPYC), summing to 2.6 min.", "r²SCAN single point with band energies, 4 runs (cell with vacuum): from 25 s (42 atoms, 16 k-points, bands at 13 k-points) to 61 s (70 atoms, 12 k-points, bands at 20 k-points) on 16 vCPUs (AMD EPYC), summing to 2.5 min.", "r²SCAN single point with band energies, 2 runs (14 atoms, bands at 1 k-point): 7 s (3×3×3 k-mesh) and 9 s (30 k-points) on 4 vCPUs (AMD EPYC).", "HSE06 single point with band energies (14 atoms, 3×3×3 k-mesh, bands at 3 k-points): 14 s on 16 vCPUs (AMD EPYC).", "HSE06 single point, 4 runs (4 k-points, cell with vacuum): from 21 s (28 atoms) to 47 s (42 atoms) on 16 vCPUs (AMD EPYC), summing to 2.4 min.", "Together these used 6.2 vCPU-hours.", "These runs were for 4 cuts of its faces together."]}}